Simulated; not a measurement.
{"formula": "YScAu4Ga2", "space_group": "R-3m", "property": "orbital make-up of the electronic states", "method": {"name": "r²SCAN, with Löwdin's projections of the states", "program": "our DFT code", "known_error": "In our tests on 61 crystals, our DFT code and VASP agreed within 0.05 eV on a centre and 1 point on a share nine times in ten, but another choice of orbitals often changes a share by 10 to 60% of itself, and typically moves a centre by 0.1 eV, or by 0.3 for an early metal's d and 0.7 for a metal's p."}, "notes": ["Our DFT code projects the states on free atoms' orbitals, made orthogonal by Löwdin's method, and our own script averages over energy, so counts and shares are approximate.", "A shell's centre is the mean energy of the middle 80% of its filled states, over all its element's atoms, and its marks are the means around their 10% and 90% points. Its count includes its share of the bonds, so a formally empty shell has one too.", "Energies are from the Fermi level, and states are counted down to −12 eV, or −17 for Y 4d, Sc 3d, Ga 4s and Ga 4p. A shell may have gaps between its marks, so its centre is a mean and needn't be a level. Weight in a distant band can pull a mark far out, and the centre too.", "Densities of states are of both spins, and are converged to about 5%, except beside narrow peaks and in dips. Those at the Fermi level are averaged over about 0.1 eV, so beside a steep edge they take in its tail.", "The rest of the states lies in shells that aren't named, such as most elements' outer s, or in no orbital, as between the atoms. Most metals' empty p shells aren't projected on, so their neighbours' counts and shares take in part of that weight.", "The d shells of Y and Sc are wide enough to take in part of the neighbours' states, so their weight in the filled states and at the Fermi level can be too high.", "These states are calculated without spin–orbit coupling, which would split Au 5d."], "structure": {"cell": {"a": 4.645, "c": 24.135}, "sites": [["Y", "3a", 0, 0, 0], ["Sc", "3b", 0, 0, 0.5], ["Au", "6c", 0, 0, 0.1296], ["Au", "6c", 0, 0, 0.3864], ["Ga", "6c", 0, 0, 0.249]], "relaxed_in": "r²SCAN", "starting_structure": "a calculated one from the Alexandria database"}, "values": {"filled_shells": {"Y 4d": {"electrons_per_atom": 2.2, "centre_eV": -3.02, "lower_mark_eV": -6.8, "upper_mark_eV": -0.3}, "Sc 3d": {"electrons_per_atom": 1.9, "centre_eV": -2.94, "lower_mark_eV": -6.5, "upper_mark_eV": -0.3}, "Au 5d": {"electrons_per_atom": 9.6, "centre_eV": -5.08, "lower_mark_eV": -6.2, "upper_mark_eV": -3.7}, "Ga 4s": {"electrons_per_atom": 1.4, "centre_eV": -6.54, "lower_mark_eV": -8.9, "upper_mark_eV": -1.6}, "Ga 4p": {"electrons_per_atom": 2.6, "centre_eV": -3.39, "lower_mark_eV": -6.6, "upper_mark_eV": -0.5}}, "states_at_the_fermi_level_per_eV_per_atom": 0.42, "mean_states_per_eV_per_atom_in_ranges_from_the_fermi_level": {"−1.5 to 0 eV": 0.4, "−0.3 to 0 eV": 0.44, "0 to 0.3 eV": 0.35, "0 to 1.5 eV": 0.34}, "shares_at_the_fermi_level_percent": {"Ga 4p": 28, "Y 4d": 22, "Sc 3d": 21, "Au 5d": 12, "Ga 4s": 3, "the rest": 15}, "states_at_the_fermi_level_per_eV_per_atom_of_its_element": {"Y 4d": 0.74, "Sc 3d": 0.7, "Au 5d": 0.098, "Ga 4s": 0.05, "Ga 4p": 0.47}}, "ground_state": {"method": "r²SCAN", "program": "our DFT code", "energy_above_hull_meV_per_atom": 84, "magnetic_order": "none"}, "notes_on_the_results": {"notes": ["Within 1.5 eV of the Fermi level the density of states, per eV and atom and averaged over about 0.1 eV, is highest (0.48) at +1.15 eV. Within 1.5 eV of the Fermi level it is lowest (0.27) at +0.55 eV."]}, "run_times": {"this_property": ["Our DFT code, r²SCAN single point with density of states (8 atoms, 9×9×9 k-mesh, 17×17×17 k-mesh for the density of states): 33 s on 16 vCPUs (AMD EPYC)."]}}